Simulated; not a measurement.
{"formula": "La3Co7C2", "space_group": "R-3m", "property": "orbital make-up of the electronic states", "method": {"name": "r²SCAN, with Löwdin's projections of the states", "program": "our DFT code", "known_error": "In our tests on 61 crystals, our DFT code and VASP agreed within 0.05 eV on a centre and 1 point on a share nine times in ten, but another choice of orbitals often changes a share by 10 to 60% of itself, and typically moves a centre by 0.1 eV, or by 0.3 for an early metal's d and 0.7 for a metal's p."}, "notes": ["Our DFT code projects the states on free atoms' orbitals, made orthogonal by Löwdin's method, and our own script averages over energy, so counts and shares are approximate.", "A shell's centre is the mean energy of the middle 80% of its filled states, over all its element's atoms, and its marks are the means around their 10% and 90% points. Its count includes its share of the bonds, so a formally empty shell has one too.", "Energies are from the Fermi level, and states are counted down to −12 eV, or −17 for La 5d and C 2p. A shell may have gaps between its marks, so its centre is a mean and needn't be a level. Weight in a distant band can pull a mark far out, and the centre too.", "Densities of states are of both spins, and are converged to about 5%, except beside narrow peaks and in dips. Those at the Fermi level are averaged over about 0.1 eV, so beside a steep edge they take in its tail.", "The rest of the states lies in shells that aren't named, such as most elements' outer s, or in no orbital, as between the atoms. Most metals' empty p shells aren't projected on, so their neighbours' counts and shares take in part of that weight.", "The d shell of La is wide enough to take in part of the neighbours' states, so its weight in the filled states and at the Fermi level can be too high.", "The f shell of La is empty in the free atom, so its count is mixed in from other states, and its weight in the filled states and at the Fermi level depends much on the projection.", "The remaining notes are on the crystal's structure and ground state.", "r²SCAN puts the magnetic metals Cr, Fe and Co too low in energy beside many of their compounds, so one that has been made can seem unstable, most of all where that element is among its competing phases.", "r²SCAN can give a metal moments that are too large, or that the real one lacks, and can choose the wrong order."], "structure": {"cell": {"a": 5.151, "c": 21.217}, "sites": [["La", "3a", 0, 0, 0], ["La", "6c", 0, 0, 0.1444], ["Co", "3b", 0, 0, 0.5], ["Co", "18h", 0.1611, 0.8389, 0.394], ["C", "6c", 0, 0, 0.3295]], "relaxed_in": "r²SCAN", "starting_structure": "a calculated one, made by putting other elements into a structure from the Materials Project or the Crystallography Open Database and relaxing it with the learned potential PET-OMat"}, "values": {"filled_shells": {"La 5d": {"electrons_per_atom": 2.6, "centre_eV": -2.54, "lower_mark_eV": -7.3, "upper_mark_eV": -0.8}, "La 4f": {"electrons_per_atom": 0.3, "centre_eV": -1.53, "lower_mark_eV": -3.6, "upper_mark_eV": -0.4}, "Co 3d": {"electrons_per_atom": 7.8, "centre_eV": -1.71, "lower_mark_eV": -3.7, "upper_mark_eV": -0.6}, "C 2p": {"electrons_per_atom": 3.4, "centre_eV": -5.19, "lower_mark_eV": -6.5, "upper_mark_eV": -2.3}}, "states_at_the_fermi_level_per_eV_per_atom": 0.35, "mean_states_per_eV_per_atom_in_ranges_from_the_fermi_level": {"−1.5 to 0 eV": 1.6, "−0.3 to 0 eV": 0.4, "0 to 0.3 eV": 0.5, "0 to 1.5 eV": 0.64}, "shares_at_the_fermi_level_percent": {"Co 3d": 61, "La 5d": 21, "C 2p": 3, "La 4f": 3, "the rest": 12}, "states_at_the_fermi_level_per_eV_per_atom_of_its_element": {"La 5d": 0.29, "La 4f": 0.039, "Co 3d": 0.36, "C 2p": 0.068}}, "ground_state": {"method": "r²SCAN", "program": "our DFT code", "energy_above_hull_meV_per_atom": 151, "magnetic_order": "antiferromagnetic"}, "notes_on_the_results": {"notes": ["Within 1.5 eV of the Fermi level the density of states, per eV and atom and averaged over about 0.1 eV, is highest (2.55) at −0.60 eV. It stays above half of that from −2.63 to −0.43 eV, which reaches beyond those 1.5 eV. Within 1.5 eV of the Fermi level it is lowest (0.30) at −0.10 eV."]}, "run_times": {"this_property": ["Our DFT code, r²SCAN single point with density of states (24 atoms, 8×8×8 k-mesh, 15×15×15 k-mesh for the density of states, spin-polarised): 4.3 min on 16 vCPUs (AMD EPYC)."]}}